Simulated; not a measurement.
{"formula": "Ca3SeS2", "space_group": "P-3m1", "property": "point defect", "of": {"defect": "S vacancy"}, "method": {"name": "r²SCAN supercell at one k-point, searched from several starting structures in PBEsol, corrected for its size, and set against HSE06's band edges", "program": "VASP 6.6.1, with our DFT code for the band edges and the permittivity, and pydefect 0.10.1 for the correction", "known_error": "Seven anion vacancies' levels were 0.6 eV from measured ones on average; formation energies were 0.5 eV off for Schottky and Frenkel pairs, nearly all in halides, and a like calculation of neutral oxygen vacancies was 0.8 eV off."}, "notes": ["Charges from +2 to 0 were calculated, in a supercell of 54 atoms whose images lie 12.2 Å apart. There, at one mean-value k-point, away from Γ, VASP relaxed seven defect structures with PBEsol, and then, with r²SCAN, the best at each charge that the defect held. A relaxation stops, often at its first step in the second functional, once it is predicted to gain under 4 meV more in the first or 8 meV in the second, and that gain is counted. One that runs out of steps may have up to 50 meV left. The size correction (after Kumagai and Oba) uses a static permittivity of 10.9 to 11.0 by axis.", "The remaining notes are on the crystal's structure and ground state.", "The gap in r²SCAN is typically 20 to 30% too narrow, by our tests."], "caution": "Some of these results are doubtful; see the notes after them.", "values": {"host_band_gap_eV": 3.11, "stable_charges": [2, 1, 0], "further_charges_may_be_stable": true, "transition_levels": [{"charges": "+2/+1", "above_valence_band_eV": 1.35, "below_conduction_band_eV": 1.76}, {"charges": "+1/0", "above_valence_band_eV": 2.45, "below_conduction_band_eV": 0.66}], "formation_energy_with_fermi_level_at_valence_band_top_eV": {"+2": -3.36, "+1": -2.01, "0": 0.44}, "formation_energy_with_fermi_level_in_mid_gap_eV": -0.46, "growth_for_these_energies": {"favours_the_defect": "most", "chemical_potentials_from_elements_at_0_K_eV": {"S": -4.92}, "in_equilibrium_with": ["the phases into which the crystal would decompose, in its place", "elemental Ca", "solid CaS from the Materials Project"]}, "opposite_growth": {"chemical_potentials_from_elements_at_0_K_eV": {"S": -0.27}, "in_equilibrium_with": ["the phases into which the crystal would decompose, in its place", "elemental Se", "solid CaS from the Materials Project", "solid CaSe from the Materials Project"], "adds_to_formation_energy_eV": 4.65}, "unpaired_electrons": {"+2": 0, "+1": 1, "0": 0}, "capture_of_a_carrier": {"charge_before": 2, "captures": "electron", "zero_phonon_line_eV": 1.76, "relaxation_energy_eV": 0.54, "mean_phonon_energy_meV": 27, "huang_rhys_factor": 20.1, "classical_barrier_to_nonradiative_capture_eV": 0.68, "emission_peak_if_radiative_eV": 1.22, "emission_width_at_300_K_eV": 0.41}}, "structure": {"cell": {"a": 4.083, "c": 10.008}, "sites": [["Ca", "1a", 0, 0, 0], ["Ca", "2d", "1/3", "2/3", 0.3255], ["Se", "1b", 0, 0, 0.5], ["S", "2d", "1/3", "2/3", 0.8372]], "relaxed_in": "r²SCAN", "starting_structure": "a calculated one from the Open Quantum Materials Database"}, "ground_state": {"method": "r²SCAN", "program": "our DFT code", "energy_above_hull_meV_per_atom": 7, "magnetic_order": "none"}, "notes_on_the_results": {"notes": ["Aligned by the mean electrostatic potential, HSE06's valence-band top lies 0.34 eV below r²SCAN's, and its conduction-band bottom 0.21 eV above r²SCAN's, whose gap is 2.57 eV with the supercell's settings. Unless it is said below, a deep level stays put while those edges move, so its depth changes by that edge's shift.", "At a charge of +2, its 6 nearest Ca (at first 2.87 Å away) move about 0.25 Å outwards. At a charge of +1, with one unpaired electron and 63% of the atoms' spin on six Ca, its 6 nearest Ca (at first 2.87 Å away) move about 0.1 Å outwards. At a charge of 0, its 6 nearest Ca (at first 2.87 Å away) move by under 0.05 Å on average.", "These energies put the crystal 7 meV per atom above its competing phases of other formulas, which is within the functional's error, so it is taken as level with them, which narrows the chemical potentials' range or fixes them.", "At a charge of +2 the defect can capture an electron from the conduction-band bottom, which frees 1.76 eV. The atoms then move, by 2.8 amu^½ Å in mass-weighted distance, and give 0.54 eV to phonons, so the emission peaks at 1.22 eV. Of that relaxation, 0.21 eV is the correction for the cell's size, mostly for the ions' polarisation beyond it. The motion and its forces are only those within the cell. By the forces that set off that motion, the phonons' mean energy is 27 meV, and so the Huang–Rhys factor is 20. That makes the band 0.29 eV wide at half its height in the cold, and 0.41 eV at 300 K. The two states' parabolas cross 0.68 eV up, which is the classical barrier to capture without light. Any error in HSE06's gap passes into these energies. Stiff modes rule the phonons' mean energy, so the Huang–Rhys factor is a lower bound. In our tests in GaN, this method's emission peaks were 0.15 to 0.9 eV too low.", "No run was made at a negative charge, since the search stops where PBEsol shows no level of the defect's own for more electrons, so such a state isn't ruled out.", "With the Fermi level less than 2.01 eV above the valence-band top its energy is below zero, so it would form until it had pushed the Fermi level back.", "HSE06 often makes so wide a gap too narrow, by a few tenths of an eV or, in the widest, by over 2 eV, so levels may lie further from one edge or both than is given, and one just inside the true gap may be missed. The edges' error also passes into the formation energies of charged states, and of those with a shallow or localised carrier."]}, "run_times": {"this_property": ["Our DFT code, r²SCAN single point (6 atoms, 72 k-points): 5 s on 4 vCPUs (Intel Xeon).", "Our DFT code, HSE06 single point (6 atoms, 72 k-points): 17 s on 16 vCPUs (AMD EPYC).", "Our DFT code, r²SCAN single point with band energies (6 atoms, 144 k-points, bands at 4 k-points): 5 s on 4 vCPUs (Intel Xeon).", "Our DFT code, r²SCAN DFPT Γ-point phonons, permittivity and Born charges with their ground state (6 atoms, 72 k-points, further k-points of its own for the field's response): 41 s on 4 vCPUs (Intel Xeon).", "pydefect, finite-size charge corrections, 8 runs: 2 to 3 s each on 4 vCPUs (AMD EPYC), summing to 21 s.", "Its runs, timed or not, include those on the perfect crystal, and any on an element, but not those behind its hull of competing phases."]}}